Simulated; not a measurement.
{"formula": "AgBiMo2O8", "space_group": "I-4", "property": "phonon spectrum", "method": {"name": "harmonic phonons by finite displacements in r²SCAN", "program": "The DFT code for the forces and phonopy 4.13 for the dynamical matrices, with our own scripts for the force constants, their interpolation and the sums", "known_error": "In our tests of r²SCAN on insulators without moments, the highest optical frequency at Γ, without any longitudinal shift, was typically 1.3% from the measured one (91 crystals) and the entropy at 298 K 1.2% (62), with nine in ten within about 6 and 4%, but one soft polar mode was 30% too low. Those tests had phonopy's usual interpolation, and not this one, which hasn't been tested against measurement. It's least sure for the softest sound waves, which it can make too stiff or too soft, and so for the displacements, above all in layers, chains or molecules."}, "notes": ["The force constants are from frozen waves at 4 distinct wavevectors, on a superlattice that is at least 10 Å across.", "The LO–TO splitting is from Born charges and ε∞ found by perturbation theory with r²SCAN.", "The optical frequencies at Γ are without the shift of the longitudinal modes.", "The sums over the modes are given whether or not the crystal survives to each temperature, and leave out anharmonicity and thermal expansion.", "An instability between the calculated wavevectors could be missed, as could a weak one to a uniform strain.", "The Debye temperature is that of a Debye spectrum with the same mean frequency, and can lie far from the usual one, which rests on the sound waves.", "Wavevectors q are in the reciprocal axes of the conventional cell.", "The vibrations are calculated without spin–orbit coupling, which can shift them with such heavy atoms.", "The remaining notes are on the crystal's structure and ground state.", "r²SCAN puts Cu's and Ag's filled d levels too high, so such a compound's gap is typically 0.8 to 1.5 eV too narrow, and can close.", "With spin–orbit coupling a gap in r²SCAN is usually too narrow, so it needn't be nearer the real one than the gap without."], "structure": {"cell": {"a": 5.286, "c": 11.486}, "sites": [["Ag", "2a", 0, 0, 0], ["Bi", "2c", 0, 0.5, 0.25], ["Mo", "2b", 0, 0, 0.5], ["Mo", "2d", 0, 0.5, 0.75], ["O", "8g", 0.1443, 0.238, 0.4126], ["O", "8g", 0.1559, 0.7398, 0.8319]], "relaxed_in": "r²SCAN", "starting_structure": "a calculated one from the Open Quantum Materials Database"}, "values": {"has_imaginary_modes": false, "highest_frequency_cm-1": 882, "optical_frequencies_at_gamma_cm-1": [44, 56, 56, 84, 92, 92, 120, 129, 129, 138, 138, 195, 230, 231, 231, 244, 293, 293, 310, 315, 371, 382, 382, 399, 413, 727, 727, 734, 762, 762, 784, 864, 870], "highest_longitudinal_frequency_at_gamma_cm-1": 878, "frequencies_at_zone_boundary_cm-1": {"q = (0, 0, 1)": [38, 38, 60, 60, 89, 91, 91, 98, 103, 112, 112, 114, 153, 153, 194, 198, 199, 199, 299, 299, 314, 320, 348, 361, 388, 388, 393, 401, 734, 734, 756, 756, 795, 852, 864, 872], "q = (1/2, 0, 1/2)": [48, 52, 68, 71, 79, 81, 95, 104, 110, 125, 130, 134, 162, 181, 187, 194, 214, 254, 263, 298, 306, 319, 340, 358, 378, 382, 387, 398, 731, 733, 739, 767, 786, 857, 869, 880], "q = (1/2, 1/2, 0)": [50, 61, 70, 71, 77, 77, 90, 92, 113, 121, 136, 138, 166, 169, 180, 201, 210, 224, 272, 288, 316, 324, 357, 359, 366, 372, 385, 402, 739, 748, 756, 760, 782, 839, 861, 868]}, "dispersion_cm-1": {"(ζ, 0, 0)": {"ζ = 0": [0, 0, 0, 44, 56, 76, 84, 92, 120, 123, 129, 137, 138, 166, 195, 230, 231, 244, 246, 293, 310, 312, 315, 371, 382, 384, 399, 413, 727, 734, 746, 762, 784, 864, 870, 878], "ζ = 1/2*": [50, 53, 66, 75, 81, 87, 93, 101, 108, 124, 132, 141, 159, 172, 190, 199, 212, 233, 287, 295, 301, 327, 338, 356, 374, 381, 389, 398, 726, 734, 751, 764, 782, 859, 865, 881], "ζ = 1": [38, 38, 60, 60, 89, 91, 91, 98, 103, 112, 112, 114, 153, 153, 194, 198, 199, 199, 299, 299, 314, 320, 348, 361, 388, 388, 393, 401, 734, 734, 756, 756, 795, 852, 864, 872]}, "(ζ, ζ, 0)": {"ζ = 0": [0, 0, 0, 44, 56, 76, 84, 92, 120, 123, 129, 137, 138, 166, 195, 230, 231, 244, 246, 293, 310, 312, 315, 371, 382, 384, 399, 413, 727, 734, 746, 762, 784, 864, 870, 878], "ζ = 1/4*": [40, 47, 58, 72, 76, 84, 93, 102, 112, 124, 132, 140, 147, 180, 192, 202, 228, 242, 263, 285, 295, 313, 349, 363, 366, 383, 385, 411, 736, 742, 751, 757, 775, 863, 864, 875], "ζ = 1/2": [50, 61, 70, 71, 77, 77, 90, 92, 113, 121, 136, 138, 166, 169, 180, 201, 210, 224, 272, 288, 316, 324, 357, 359, 366, 372, 385, 402, 739, 748, 756, 760, 782, 839, 861, 868]}, "(0, 0, ζ)": {"ζ = 0": [0, 0, 0, 56, 56, 84, 92, 92, 117, 129, 129, 132, 138, 138, 195, 231, 231, 244, 265, 293, 293, 312, 315, 377, 382, 382, 408, 413, 727, 727, 762, 762, 784, 859, 864, 870], "ζ = 1/2*": [27, 27, 57, 57, 58, 91, 92, 92, 112, 123, 123, 123, 143, 143, 190, 217, 217, 222, 286, 296, 296, 323, 331, 367, 385, 385, 401, 409, 730, 730, 759, 759, 789, 855, 864, 871], "ζ = 1": [38, 38, 60, 60, 89, 91, 91, 98, 103, 112, 112, 114, 153, 153, 194, 198, 199, 199, 299, 299, 314, 320, 348, 361, 388, 388, 393, 401, 734, 734, 756, 756, 795, 852, 864, 872]}}, "density_of_states": {"bin_width_cm-1": 50, "percent_of_modes": [3, 19, 13, 9, 7, 6, 8, 13, 2, 0, 0, 0, 0, 0, 7, 7, 1, 8]}, "mean_frequency_cm-1": 335, "mean_frequency_by_element_cm-1": {"Ag": 87, "Bi": 77, "Mo": 278, "O": 412}, "debye_temperature_of_the_mean_frequency_K": 642, "widest_gap_cm-1": 310, "branch_groups": [{"branches": 28, "range_cm-1": [0, 413], "kinetic_energy_percent": {"O": 62, "Mo": 17, "Ag": 11, "Bi": 11}}, {"branches": 5, "range_cm-1": [723, 800], "kinetic_energy_percent": {"O": 78, "Mo": 22}}, {"branches": 3, "range_cm-1": [838, 882], "kinetic_energy_percent": {"O": 93}}], "zero_point_energy_meV_per_atom": 62.2, "vibrational_free_energy_meV_per_atom": {"50 K": 62, "100 K": 59, "200 K": 45, "298 K": 22, "600 K": -82, "1000 K": -276}, "vibrational_entropy_J_per_K_mol_atoms": {"50 K": 3.1, "100 K": 8.7, "200 K": 18.1, "298 K": 25.3, "600 K": 40.3, "1000 K": 52.4}, "isochoric_heat_capacity_J_per_K_mol_atoms": {"50 K": 5.5, "100 K": 10.7, "200 K": 16.4, "298 K": 19.4, "600 K": 23.0, "1000 K": 24.2}, "isochoric_specific_heat_at_298_K_J_per_g_K": 0.366, "mean_on_site_force_constant_N_per_m": {"Ag": 53, "Bi": 111, "Mo": 855, "O": 222}, "rms_displacement_along_one_axis_at_298_K_Å": {"Ag": 0.111, "Bi": 0.1, "Mo": 0.085, "O": 0.111}, "rms_displacement_along_one_axis_at_0_K_Å": {"Ag": 0.045, "Bi": 0.036, "Mo": 0.037, "O": 0.064}, "rms_displacement_by_axis_at_298_K_Å": {"Ag": {"c": 0.103, "perpendicular to c": 0.115}, "Bi": {"c": 0.107, "perpendicular to c": 0.096}, "Mo": {"c": 0.095, "perpendicular to c": 0.08}, "O": {"c": 0.112, "perpendicular to c": 0.111}}}, "ground_state": {"method": "r²SCAN", "program": "dft", "energy_above_hull_meV_per_atom": 0, "magnetic_order": "none"}, "notes_on_the_results": {"notes": ["For the interpolation, each force constant, apart from the dipoles' part, which is summed by Ewald's method, is shared among its pair's periodic images, with weights that fall as the seventh power of their distance, and the shares are then adjusted to meet Born and Huang's conditions of rotational invariance and zero stress. That leaves the modes at the superlattice's own wavevectors as they were calculated.", "The zone's boundary is listed only where a wave doubles the cell. The softest mode there has 72% of its kinetic energy on Bi, 15% on Mo and 12% on O, and moves the atoms mostly perpendicular to c. Bi moves furthest.", "The dispersion's lines are in the reciprocal axes of the conventional cell, and run from Γ up to the wave that doubles the primitive cell. A point with * is interpolated, which is least sure for the lowest branches, and can make a real mode imaginary, or an imaginary one real. At ζ = 0 the longitudinal modes have their shift for that direction."]}, "run_times": {"this_property": ["r²SCAN single point (12 atoms, 6×6×6 k-mesh): 19 s on 4 vCPUs (AMD EPYC).", "r²SCAN single point, 84 runs: from 10 s (12 atoms, 6×6×6 k-mesh) to 45 s (24 atoms, 108 k-points) on 16 vCPUs (AMD EPYC), summing to 32 min.", "r²SCAN DFPT permittivity and Born charges with their ground state (12 atoms, 5×5×5 k-mesh, further k-points of its own for the field's response): 11 s on 16 vCPUs (AMD EPYC).", "phonopy, phonon spectrum and thermal properties from given force constants (12 atoms): 6 s on 4 vCPUs (AMD EPYC).", "phonopy, phonon spectrum and thermal properties from given force constants (12 atoms): 42 s on 1 vCPU (Intel Xeon).", "phonopy, phonon density of states from given force constants (12 atoms): 19 s on 1 vCPU (Intel Xeon).", "phonopy, phonon dispersion from given force constants (12 atoms): 1 s on 1 vCPU (Intel Xeon).", "Together these used 8.7 vCPU-hours."]}}